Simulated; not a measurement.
{"formula": "C4H3CuI2N2", "space_group": "P2_12_12_1", "property": "spin–orbit splittings at the band edges", "method": {"name": "r²SCAN with spin–orbit coupling", "program": "dft", "known_error": "In our tests on 11 semiconductors with no atom heavier than tellurium, r²SCAN's split-off energies were typically 5% under the measured ones (in Carrier and Wei, arXiv:cond-mat/0403409), while its gaps are usually too narrow, and its spin splittings have had only one test against measurement (Sakano et al., arXiv:1205.3005)."}, "notes": ["The bands, and so the gap, were made self-consistent with spin–orbit coupling, with no atom moved.", "Coordinates of k are in the reciprocal axes of the conventional cell.", "The remaining notes are on the crystal's structure and ground state.", "Another structure of this formula may hold other molecules, as an isomer does, and then isn't a form of the same compound.", "r²SCAN binds monovalent Cu in halides too weakly against divalent Cu and the metal, by 0.3 to 0.5 eV for each Cu atom in our tests against measurement. So it makes the real CuCl, CuBr and CuI unstable, and halides with less Cu too stable.", "r²SCAN+rVV10 puts Cu's and Ag's filled d levels too high, so such a compound's gap is typically 0.6 to 1.1 eV too narrow, and can close."], "caution": "Some of these results are doubtful; see the notes after them.", "values": {"r²SCAN_gap_without_the_coupling_eV": 1.1, "r²SCAN_gap_with_the_coupling_eV": 1.05, "valence_top_at": "near k = (0, 0.17, 0)", "conduction_bottom_at": "near k = (0.48, 0, 0)", "valence_spin_splitting_meV": 4, "valence_spin_splitting_coefficient_α_eV_Å": "under 0.05", "conduction_spin_splitting_meV": 3, "conduction_spin_splitting_coefficient_α_eV_Å": 0.07}, "structure": {"cell": {"a": 4.064, "b": 10.782, "c": 17.498}, "sites": [["Cu", "4a", 0.1599, 0.2206, 0.0474], ["C", "4a", 0.0011, 0.5766, 0.315], ["C", "4a", 0.0361, 0.4713, 0.2704], ["C", "4a", 0.2189, 0.8563, 0.1395], ["C", "4a", 0.2541, 0.9599, 0.0927], ["N", "4a", 0.0728, 0.8604, 0.2068], ["N", "4a", 0.1403, 0.0704, 0.1156], ["H", "4a", 0.0854, 0.6668, 0.2956], ["H", "4a", 0.1543, 0.476, 0.2149], ["H", "4a", 0.1296, 0.045, 0.5369], ["I", "4a", 0.0949, 0.3174, 0.6043], ["I", "4a", 0.1536, 0.1402, 0.9082]], "relaxed_in": "r²SCAN+rVV10", "starting_structure": "a measured one from the Crystallography Open Database"}, "ground_state": {"method": "r²SCAN+rVV10", "program": "dft", "energy_above_hull_meV_per_atom": 299, "magnetic_order": "none"}, "notes_on_the_results": {"notes": ["r²SCAN's gap with the coupling, 1.05 eV, is well under HSE06's with spin–orbit coupling, 1.96, which can make the spin splittings many times too large.", "Without the coupling, neither edge is a threefold level that lies clear of the other bands, so no split-off energy is given.", "Spins at the valence edge: the band's two branches lie 4.1 meV apart. The edge lies 0.097 Å⁻¹ from Γ, where time reversal makes them meet, and 3.4 meV higher than the band there. Near Γ they have no splitting that is linear in k, or one with a coefficient under 0.05 eV Å. The fit gives about 0.040, which is too small to be resolved here.", "Spins at the conduction edge: the band's two branches lie 3.1 meV apart. The edge lies 0.032 Å⁻¹ from the zone-boundary point k = (0.5, 0, 0), where time reversal makes them meet, and 1.3 meV lower than the band there. Near that point they part by 2αk, with a linear coefficient α of 0.07 eV Å along [1 0 0] and next to nothing across it. The spins keep mostly to one axis, along [1 0 0]. Their component along it makes up 100% of their squared length, with each direction of k weighted by its splitting squared. Rashba's pattern makes up 0% of the spins' squared length, with the same weights.", "The remaining notes are on the crystal's structure and ground state.", "Its volume ends 6% smaller than in the measured structure from which it began. The calculation leaves out thermal and zero-point expansion.", "Another structure of this formula, a measured one (COD 4313430) in space group P2_1/c, lies 15 meV per atom below the crystal."]}, "run_times": {"this_property": ["r²SCAN single point (48 atoms, 16 k-points): 59 s on 4 vCPUs (Intel Xeon).", "r²SCAN single point (48 atoms, 60 k-points): 15 s on 16 vCPUs (AMD EPYC).", "r²SCAN single point with band energies, 2 runs (48 atoms, 16 k-points): 20 s (bands at 37 k-points) and 25 s (bands at 8 k-points) on 16 vCPUs.", "r²SCAN+SOC single point with band energies (48 atoms, 16 k-points, with a search for the band edges over many further k-points): 2.8 min on 16 vCPUs (AMD EPYC).", "Together these used 64 vCPU-minutes."]}}